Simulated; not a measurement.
{"formula": "MgRuZn3", "space_group": "P2/m", "property": "relaxed structure and formation energy", "method": {"name": "r²SCAN", "program": "dft", "known_error": "On alloys and other crystals with few anions or none in our tests, it missed measured formation enthalpies by 0.05 eV per atom and volumes by 1.5% on average. Its competing phases and elements may have used any of our builds. Put on one zero, their energies agreed within 0.13 meV per atom in nine of ten, but about one magnetic run in fifty ended in another state."}, "notes": ["A learned potential took the relaxation's first steps, and DFT finished it. No distortion of lower symmetry was looked for, except any that an order of spins or orbitals brings, so the crystal may be unstable against one.", "The hull is built from a list of measured and predicted phases of these elements, in the same method. Most of those were relaxed by a learned potential and then loosely by DFT, which in a few left the potential's cell as it was.", "In our tests the cohesive energies of 22 transition metals missed by 0.4 eV per atom on average, and a compound carries its elements' errors in proportion.", "The states at the Fermi level are averaged over about 0.1 eV.", "A label such as Mg1 counts that element's sites, in the structure's order.", "The formation energy is relative to hcp Mg, hcp Ru and hcp Zn.", "Our list of phases has no other structure of this formula, so none was compared.", "The calculation leaves out spin–orbit coupling, which is strong on Ru, and can change or remove the moments, and with them the order and any gap."], "caution": "Some of these results are doubtful; see the notes after them.", "structure": {"cell": {"a": 6.684, "b": 5.375, "c": 8.651, "beta": 110.83}, "sites": [["Mg", "2m", 0.1305, 0, 0.3099], ["Mg", "2n", 0.2673, 0.5, 0.8936], ["Ru", "2m", 0.2837, 0, 0.8862], ["Ru", "2n", 0.1447, 0.5, 0.3118], ["Zn", "2i", 0, 0.2413, 0], ["Zn", "2l", 0.5, 0.2656, 0.5], ["Zn", "4o", 0.1842, 0.2595, 0.6076], ["Zn", "4o", 0.4098, 0.2434, 0.1832]], "relaxed_in": "r²SCAN", "before_relaxation": {"source": "a calculated one from the Alexandria database", "space_group": "P2/m", "cell": {"a": 6.772, "b": 5.44, "c": 8.72, "beta": 110.39}, "sites": [["Mg", "2m", 0.1335, 0, 0.3098], ["Mg", "2n", 0.2644, 0.5, 0.892], ["Ru", "2m", 0.277, 0, 0.8816], ["Ru", "2n", 0.1469, 0.5, 0.3111], ["Zn", "2i", 0, 0.2407, 0], ["Zn", "2l", 0.5, 0.2651, 0.5], ["Zn", "4o", 0.1836, 0.259, 0.607], ["Zn", "4o", 0.4117, 0.2423, 0.1794]]}}, "values": {"formation_energy_eV_per_atom": -0.096, "energy_above_hull_meV_per_atom": 117, "cohesive_energy_eV_per_atom": 2.58, "band_gap_eV": 0.0, "states_at_fermi_level_per_eV_per_atom": 0.41, "unenhanced_sommerfeld_coefficient_mJ_per_K2_per_mol_of_atoms": 0.97, "density_g_per_cm3": 7.35, "volume_Å3_per_atom": 14.52, "magnetic_order": "antiferromagnetic", "kind_of_order_is_decided_in_this_method": false, "net_moment_μB_per_formula_unit": 0.0, "dimensions_of_bonding": 3, "is_polar": false, "nearest_neighbours_Å": {"Zn–Zn": 2.5, "Ru–Zn": 2.66, "Mg–Zn": 2.67, "Mg–Ru": 2.68}, "neighbours": {"Mg1": "3 Ru (1 at 2.68 and 2 at 2.69 Å) and 10 Zn (2 at 2.80, 6 at 2.82 and 2 at 2.84 Å)", "Mg2": "8 Zn (4 at 2.67, 2 at 2.72 and 2 at 2.83 Å), 3 Ru at 2.69 Å and 1 Mg at 3.00 Å [cuboctahedron]", "Ru1": "8 Zn at 2.66 to 2.75 Å, 3 Mg (1 at 2.68 and 2 at 2.69 Å) and 1 Ru at 2.86 Å [cuboctahedron]", "Ru2": "10 Zn at 2.67 to 2.88 Å and 3 Mg at 2.69 Å", "Zn1": "4 Zn (1 at 2.59, 2 at 2.63 and 1 at 2.78 Å), 4 Mg (2 at 2.67 and 2 at 2.82 Å) and 4 Ru (2 at 2.75 and 2 at 2.88 Å) [cuboctahedron]", "Zn2": "6 Zn (1 at 2.52, 4 at 2.59 and 1 at 2.86 Å), 2 Ru at 2.67 Å and 2 Mg at 2.82 Å", "Zn3": "5 Zn at 2.50 to 2.79 Å, 3 Ru (1 at 2.66, 1 at 2.79 and 1 at 2.84 Å) and 3 Mg (1 at 2.67, 1 at 2.82 and 1 at 2.84 Å)", "Zn4": "5 Zn at 2.59 to 2.76 Å, 3 Ru (1 at 2.67, 1 at 2.74 and 1 at 2.77 Å) and 3 Mg (1 at 2.72, 1 at 2.80 and 1 at 2.83 Å)"}, "lowest_mixture_of_other_formulas": [{"formula": "Mg2RuZn3", "space_group": "R-3m", "share_of_atoms": 0.6, "formation_energy_eV_per_atom": -0.238, "structure_is_from": "Alexandria"}, {"formula": "RuZn3", "space_group": "I4/mmm", "share_of_atoms": 0.4, "formation_energy_eV_per_atom": -0.175, "structure_is_from": "the Materials Project"}], "energy_above_that_mixture_meV_per_atom": 117}, "notes_on_the_results": {"notes": ["The magnetic order is undecided, since the lowest states are too close to rank with confidence. Only some starts reach its moments, and DFT often gives such a metal moments that the real one lacks, so this one's may not be real."]}, "run_times": {"relaxation_and_ground_state": ["The learned potential PET-MAD, first guess at the structure, which DFT may not use (20 atoms): 16 s on 4 vCPUs (AMD EPYC).", "r²SCAN single point, 2 runs (20 atoms, 36 k-points, spin-polarised): 52 to 78 s each on 4 vCPUs (Intel Xeon).", "r²SCAN single point, 39 runs: from 5 s (20 atoms, 120 k-points, light settings) to 4.0 min (40 atoms, 160 k-points, spin-polarised) on 16 vCPUs, summing to 35 min.", "r²SCAN relaxation, 5 runs: from 11 s (20 atoms, 144 k-points, 5 steps) to 9.4 min (40 atoms, 160 k-points, spin-polarised, 7 steps) on 16 vCPUs, summing to 13 min.", "r²SCAN single point with band energies (40 atoms, 160 k-points, bands at 123 k-points, spin-polarised): 4.2 min on 16 vCPUs (Intel Xeon).", "Together these used 14 vCPU-hours."]}}